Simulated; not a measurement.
{"formula": "Ag2B2SeS3", "space_group": "C2", "property": "barrier to an ion's migration", "of": {"ion": "Ag", "charge": 1, "mechanism": "vacancy", "path": "the easiest"}, "method": {"name": "HSE06 in a supercell, on paths from nudged elastic bands in the learned potential PET-MAD", "program": "The DFT code, with UPET 0.3.1 and ASE 3.30 for the paths", "known_error": "In our tests on 21 barriers of charged defects in insulators, nearly all of them vacancies, HSE06 missed the measured one by 0.16 eV on average and was too low in 17, where r²SCAN missed by 0.13 eV."}, "notes": ["The barrier is the least energy, above the lowest form of one isolated vacancy, at which the hops that were found join into an endless path. The energy to make the vacancy, its binding to other defects, and zero-point motion are left out.", "The supercell has 48 atoms and repeats every 9.8 Å, with the crystal's lattice held. The vacancy is made by removing Ag⁺, against a uniform background charge, so no polaron goes with it. The lattice is r²SCAN's, and HSE06's own could give another barrier. The potential has no notion of charge, so its own energies may be those of another charge.", "The potential's own figures and the size corrections come from structures that the learned potential PET-MAD relaxed and DFT didn't. The potential was trained on r²SCAN, and has no notion of charge.", "Each energy has its own size correction, for the strain between the defect and its periodic copies, which the potential finds in a cell of 288 atoms.", "HSE06 samples the supercell's whole zone with one special k-point.", "The search follows a limited number of forms and hops, and can miss a lower path.", "Fixed settings of the search for hops, unless a run says otherwise: BFGS relaxes the defect's forms to 0.015 eV/Å or for 150 steps, whichever comes first. Each hop is first relaxed halfway along, in up to 5 of the roomiest ways past the atoms in between. Only hops that may bear on a barrier, and a few more, get a band, by one of those ways. Another way gets one only if its middle lies below that band's top, so a lower way can be missed. A band starts with 5 to 9 images between its ends, and has springs of 1 eV/Å² and the improved tangent. FIRE moves it to 0.3 eV/Å or for 25 steps, and then, with its top image climbing and looser limits for the others, to 0.04 eV/Å or for 80 steps. A band that passes a resting place is split there. A top image that hasn't settled is then moved on its own, by BFGS. A hop is given up if its ends relax to other places, if over 0.12 eV/Å is left on its top image, or if an atom jumps over 2.2 Å between images. In a larger cell BFGS relaxes each form and saddle to 0.01 eV/Å or for 110 steps, with a saddle kept from moving along its unstable mode, or along its band if none is found. It counts as lost there if its fastest atom's distance to one of its 4 nearest neighbours changes by over 0.3 Å. Any band still running 120 minutes into the search is stopped, and so is any relaxation at 180 minutes.", "Fixed settings of the denser bands in PET-MAD: up to 12 hops that still have no saddle, and may decide the easiest path or the barrier that was asked for, get such bands from two starts, and keep the lower. Those have 7 to 35 images between their ends, whatever number the run has set, and springs of 5 eV/Å². FIRE moves them whole for up to 250 steps, and only then do their top images climb, by BFGS. They are given up 220 minutes into the search, and in this potential the search's other two limits on time are 180 minutes longer than usual.", "Fixed settings of DFT's correction of a hop: it takes up to 10 quasi-Newton steps, which start from the potential's force constants and move no atom over 0.2 Å. They end once the next is predicted to change the energy by under 0.02 eV, or 0.06 after the last that is allowed, and that change is added. A saddle whose first forces reach 0.15 eV/Å (rms) is also tested by a step off it, if any step is left. HSE06 takes its own such steps after the semilocal functional's, from that one's geometry and force constants wherever it has settled the cell.", "The remaining notes are on the crystal's structure and ground state.", "r²SCAN puts Cu's and Ag's filled d levels too high, so such a compound's gap is typically 0.6 to 1.1 eV too narrow, and can close."], "structure": {"cell": {"a": 10.075, "b": 5.472, "c": 5.699, "beta": 121.21}, "sites": [["Ag", "4c", 0.1391, 0, 0.8991], ["B", "4c", 0.1289, 0.463, 0.3893], ["Se", "2a", 0, 0.6348, 0], ["S", "2b", 0, 0.296, 0.5], ["S", "4c", 0.2593, 0.2235, 0.3529]], "relaxed_in": "r²SCAN", "starting_structure": "a guess, made by putting other elements into a known structure and scaling its cell"}, "values": {"barrier_eV": 0.23, "path_crosses_the_crystal": "along b", "hops_calculated_in_DFT": [{"between": "two Ag sites", "length_Å": 3.34, "saddle_above_the_lowest_form_eV": 0.23}], "neighbours_of_the_moving_ion": {"at_the_limiting_saddle": "2 S at 2.39 to 2.53 Å and 1 Se at 2.52 Å", "nearest_other_atom_there": "S at 2.92 Å", "nearest_S_there_had_they_not_moved": "2.24 to 2.59 Å", "nearest_S_when_it_is_on_its_lattice_site": "3 at 2.53 to 2.63 Å"}, "size_correction_in_the_barrier_eV": -0.02, "by_the_learned_potential_alone": {"barrier_eV": 0.31, "energies_along_the_limiting_hop_without_size_correction_eV": [0.0, 0.1, 0.23, 0.33, 0.27, 0.11, 0.0], "limiting_hop_bows_by_Å": 0.3}}, "ground_state": {"method": "r²SCAN", "program": "dft", "energy_above_hull_meV_per_atom": 83, "magnetic_order": "none"}, "notes_on_the_results": {"notes": ["For comparison, r²SCAN by the DFT code puts the limiting saddle 0.27 eV above the same form of the vacancy, with the same correction for the cell's size, where HSE06 has 0.23. r²SCAN's forces were already small for the vacancy, which it left as the potential had relaxed it.", "On the vacancy as the potential had relaxed it, HSE06 found forces of 0.13 eV/Å (rms), and took 1 step, which moved atoms by up to 0.04 Å. On the saddle as r²SCAN had relaxed it, HSE06 found forces of 0.09 eV/Å (rms), and took 1 step, which moved atoms by up to 0.09 Å.", "Of 4 candidate hops, the potential has a finished band for 3. With no correction for the cell's size, it has the limiting hop's top at 0.33 eV. The lowest hops that this calculation left to the potential are one of 3.54 Å in the ac plane, with its top at 0.47 eV; one of 3.92 Å in the ac plane, at 0.51 eV. Those with no finished band include one of 5.47 Å along b, whose roughly relaxed middle lies at 1.41 eV.", "HSE06's barrier was sought only for the easiest path. In the semilocal functional, the easiest path takes 0.27 eV, and joining hops into one network in all three directions takes 0.45 eV, by a calculation that rests partly on structures which only the potential relaxed.", "In the supercell the potential has 0.33 eV for the saddle that limits its own easiest path, and on the same structures, with no atom moved, a second potential, PET-OMat, has 0.25 eV."]}, "run_times": {"this_property": ["HSE06 single point, 5 runs: from 16 s (8 atoms, 48 k-points) to 27 s (47 atoms, 1 k-point, charged cell) on 16 vCPUs (AMD EPYC), summing to 2.0 min.", "r²SCAN single point, 4 runs: from 5 s (8 atoms, 48 k-points) to 14 s (47 atoms, 1 k-point, charged cell) on 4 vCPUs (AMD EPYC), summing to 44 s.", "The learned potential PET-MAD, relaxations and nudged elastic bands for a vacancy's hops, then single points of the smaller cell in PET-OMat (47 atoms, at least 3 paths, minima and saddles relaxed again with 287 atoms): 4.9 min on 16 vCPUs (AMD EPYC).", "The learned potential PET-MAD, finite-difference Hessian to precondition DFT's steps, 2 runs (47 atoms): 37 to 40 s each on 4 vCPUs (AMD EPYC).", "Together these used 2.0 vCPU-hours."]}}